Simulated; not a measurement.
{"formula": "Ti2MoTc3", "space_group": "P4/mmm", "property": "Bader charges", "method": {"name": "r²SCAN, with Bader's analysis of the density", "program": "our DFT code", "known_error": "In our tests on over 100 crystals, our DFT code's and VASP's mean charges of an element differed by 0.01 e in the median, and by about 0.3 e at most, in perchlorates, where our DFT code's match a calculation with all the electrons."}, "notes": ["Sites are numbered by element in the order of the structure's list, and are given only where an element's atoms differ by 0.05 e or more.", "A Bader charge is not an oxidation state: in a salt it's usually smaller, and in an alloy it also counts how the atoms share the space.", "Our own script averages the atoms' charges, and gives any maximum of the density on a bond between two like atoms of a non-metal or metalloid to those atoms.", "Electrons between the atoms, as in an electride, count as an atom's unless the density has a maximum there."], "structure": {"cell": {"a": 3.094, "c": 9.302}, "sites": [["Ti", "2g", 0, 0, 0.337], ["Mo", "1a", 0, 0, 0], ["Tc", "1d", 0.5, 0.5, 0.5], ["Tc", "2h", 0.5, 0.5, 0.1642]], "relaxed_in": "r²SCAN", "starting_structure": "a calculated one from the Open Quantum Materials Database"}, "values": {"mean_charges_e": {"Ti": 1.31, "Mo": 0.44, "Tc": -1.02}, "charges_of_unlike_sites_e": {"Tc1": -1.33, "Tc2": -0.87}, "mean_basin_volumes_Å3": {"Ti": 9.5, "Mo": 14.1, "Tc": 18.7}}, "ground_state": {"method": "r²SCAN", "program": "our DFT code", "energy_above_hull_meV_per_atom": 20, "magnetic_order": "none"}, "notes_on_the_results": {"notes": ["The remaining notes are on the crystal's structure and ground state.", "The crystal lies 20 meV per atom above another structure of this formula, one built by analogy with a form of Ti₂ReTc₃, in space group Cmmm."]}, "run_times": {"this_property": ["Our DFT code, r²SCAN single point with Bader charges (6 atoms, 968 k-points): 36 s on 4 vCPUs (Intel Xeon)."]}}